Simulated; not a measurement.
{"formula": "RbLiUS3", "space_group": "Cmcm", "property": "band gap", "method": {"name": "HSE06, without phonons or spin–orbit coupling", "program": "dft", "known_error": "We have no test on such magnets, and in our tests on four magnetic dioxides of actinides HSE06 missed the measured gap by 0.3 eV on average."}, "notes": ["Whether the gap is direct is judged in the zone of the magnetic cell, which is twice as large as the crystal's primitive cell and folds its bands.", "Spin–orbit coupling, which is left out, splits a partly filled f shell, and may change this gap markedly.", "The remaining notes are on the crystal's structure and ground state.", "A partly filled 5f shell has several states in r²SCAN, and a calculation can end in one that is up to 0.1 eV per atom above the lowest, with another gap and another ranking of the magnetic orders.", "The ground state's moments on uranium are the spins alone, without the orbital moments that spin–orbit coupling brings. The real moments on uranium, and their order, may be quite different, or they may vanish.", "r²SCAN puts the filled 5f levels of uranium too high and the empty ones too low, so the real gap may be much wider than r²SCAN's.", "r²SCAN+rVV10 can choose the wrong magnetic order, or give one to a crystal that really has none."], "caution": "The crystal's structure or ground state is in some doubt; see the notes after the results.", "structure": {"cell": {"a": 4.116, "b": 13.987, "c": 10.547}, "sites": [["Rb", "4c", 0, 0.2605, 0.25], ["Li", "4c", 0, 0.5387, 0.25], ["U", "4a", 0, 0, 0], ["S", "4c", 0, 0.9492, 0.25], ["S", "8f", 0, 0.3789, 0.5518]], "relaxed_in": "r²SCAN+rVV10", "starting_structure": "a calculated one from the Open Quantum Materials Database"}, "values": {"band_gap_eV": 2.71, "gap_type": "indirect, but nearly direct", "least_direct_gap_eV": 2.74, "band_gap_with_spin_orbit_eV": null}, "ground_state": {"method": "r²SCAN+rVV10", "program": "dft", "energy_above_hull_meV_per_atom": 0, "band_gap_eV": 0.79, "band_gap_with_spin_orbit_eV": 0.67, "magnetic_order": "antiferromagnetic"}, "notes_on_the_results": {"notes": ["HSE06 with spin–orbit coupling isn't set up here for magnets. The change that the coupling makes in r²SCAN+rVV10 would leave a gap of 2.59 eV, but what it does to this partly filled shell there needn't hold in HSE06.", "The remaining notes are on the crystal's structure and ground state.", "In its magnetic order, a distortion shifts atoms by up to 0.01 Å, which is averaged out in the structure that is given."]}, "run_times": {"this_property": ["HSE06 single point with band energies, with its SCF unconverged (24 atoms, 12 k-points, bands at 7 k-points, spin-polarised): 57 s on 32 vCPUs (AMD EPYC).", "HSE06 single point with band energies, 2 runs (24 atoms, 12 k-points, bands at 7 k-points, spin-polarised): 13 to 15 min each on 32 vCPUs (AMD EPYC).", "PBEsol+U single point, with its SCF unconverged (24 atoms, 4 k-points, spin-polarised): 3.8 min on 4 vCPUs (Intel Xeon).", "PBEsol+U single point, 2 runs (24 atoms, 4 k-points, spin-polarised): 18 s to 7.0 min each on 4 vCPUs.", "PBEsol+U search for the lowest filling of the orbitals (24 atoms, 4 k-points, spin-polarised, light settings): 7.3 min on 4 vCPUs (Intel Xeon).", "Together these used 17 vCPU-hours."]}}